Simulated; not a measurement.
{"formula": "Ca3TeSe2", "space_group": "P-3m1", "property": "band gap under pressure", "method": {"name": "r²SCAN+rVV10, from cells of slightly less and more volume with the shape and atoms relaxed, at 0 K", "program": "dft", "known_error": "In our tests of r²SCAN on nine mostly stiff crystals without moments, the gap's dE/d ln V was on average 1.0 eV from the measured one and its dE/dP 7 meV per GPa, though a soft crystal's error per GPa can be many times that."}, "notes": ["The slopes leave out spin–orbit coupling, which can change them.", "The remaining notes are on the crystal's structure and ground state.", "The gap in r²SCAN+rVV10 is typically 20 to 30% too narrow, by our tests.", "With spin–orbit coupling a gap in r²SCAN+rVV10 is usually too narrow, so it needn't be nearer the real one than the gap without."], "structure": {"cell": {"a": 4.276, "c": 10.509}, "sites": [["Ca", "1a", 0, 0, 0], ["Ca", "2d", "1/3", "2/3", 0.3185], ["Te", "1b", 0, 0, 0.5], ["Se", "2d", "1/3", "2/3", 0.8405]], "relaxed_in": "r²SCAN+rVV10", "starting_structure": "a calculated one from the Open Quantum Materials Database"}, "values": {"gap_slope_with_pressure_meV_per_GPa": -58.9, "gap_slope_with_log_volume_eV": 2.9, "least_direct_gap_slope_with_log_volume_eV": 1.67, "hydrostatic_bulk_modulus_GPa": 49.2}, "ground_state": {"method": "r²SCAN+rVV10", "program": "dft", "energy_above_hull_meV_per_atom": 18, "band_gap_eV": 1.86, "band_gap_with_spin_orbit_eV": 1.61, "magnetic_order": "none"}, "notes_on_the_results": {"notes": ["With 2% less and more volume (steps of 0.02 in ln V), and the shape and atoms relaxed, the pressure changes by +1.02 and −0.94 GPa, which is a bulk modulus of 49.2 GPa. Each 1% of volume changes a by 0.34% and c by 0.33%.", "The r²SCAN+rVV10 gap changes by −59 meV when squeezed and by +57 meV when stretched, so dE/d ln V is 2.90 eV and dE/dP is −58.9 meV per GPa.", "The least direct gap changes by −34 meV when squeezed and by +32 meV when stretched, so its dE/d ln V is 1.67 eV and its dE/dP is −34.0 meV per GPa."]}, "run_times": {"this_property": ["r²SCAN+rVV10 relaxation in a fixed cell, 5 runs (6 atoms, 243 k-points): from 4 s (1 step) to 7 s (2 steps) on 16 vCPUs (AMD EPYC), summing to 27 s.", "r²SCAN+rVV10 single point with band energies, 3 runs (6 atoms, 81 k-points, bands at 34 k-points): 7 to 8 s each on 4 vCPUs (AMD EPYC), summing to 22 s.", "Together these used 8.7 vCPU-minutes."]}}